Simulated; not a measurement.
{"formula": "K2LiGaBi2", "space_group": "Ibam", "property": "refractive index and optical absorption", "method": {"name": "r²SCAN+rVV10 by independent particles, moved to HSE06's gap, without excitons, local fields, phonons or spin–orbit coupling", "program": "dft", "known_error": "In our test on PbTe, whose gap spin–orbit coupling nearly closes, this method falsely made it a solar cell of 28% efficiency."}, "notes": ["If p, d or f levels of Bi form a band edge, spin–orbit coupling mixes them, which can brighten a weak or forbidden transition, though not one that parity forbids, and can shrink the spread between polarisations.", "The onsets share the error of HSE06's gap. In our tests on 56 compounds of Tl, Pb or Bi, HSE06 without spin–orbit coupling missed the measured gap by 0.5 eV on average, and was usually too wide.", "Coordinates of k are in the reciprocal axes of the conventional cell.", "The remaining notes are on the crystal's structure and ground state.", "Without spin–orbit coupling, the gap in r²SCAN+rVV10 of a compound of Pb, Bi or Po can be far wider than the real one, as it is in PbTe and Bi₂Te₃.", "With spin–orbit coupling a gap in r²SCAN+rVV10 is usually too narrow, so it needn't be nearer the real one than the gap without."], "caution": "Some of these results are doubtful; see the notes after them.", "values": {"refractive_index_at_long_wavelengths": 3.26, "electronic_permittivity": 10.6, "refractive_index_at_589_nm": 3.91, "refractive_index_at_589_nm_by_polarisation": {"along a": 3.69, "along b": 3.56, "along c": 4.46}, "birefringence_at_long_wavelengths": 0.409, "birefringence_at_589_nm": 0.903, "abbe_number": null, "onset_of_direct_absorption_at_1_per_μm_eV": 1.15, "onset_above_band_gap_eV": 0.54, "onset_of_direct_absorption_at_10_per_μm_eV": 1.53, "direct_absorption_at_589_nm_per_μm": 38, "efficiency_of_an_ideal_solar_cell_0.5_μm_thick_by_direct_absorption_percent": 13.2}, "structure": {"cell": {"a": 6.798, "b": 15.937, "c": 6.923}, "sites": [["K", "8j", 0.2397, 0.167, 0], ["Li", "4a", 0, 0, 0.25], ["Ga", "4b", 0.5, 0, 0.25], ["Bi", "8j", 0.2306, 0.4004, 0]], "relaxed_in": "r²SCAN+rVV10", "starting_structure": "a calculated one, made by putting other elements into a structure from the Materials Project or the Crystallography Open Database and relaxing it with the learned potential PET-OMat"}, "ground_state": {"method": "r²SCAN+rVV10", "program": "dft", "energy_above_hull_meV_per_atom": 0, "magnetic_order": "none"}, "notes_on_the_results": {"notes": ["Spin–orbit coupling takes much of HSE06's gap, so this spectrum, which lacks it, may be far from the real one.", "Every transition is moved up by 0.26 eV, which makes the least direct gap 0.64 eV, as in HSE06. The band gap in HSE06 is 0.61 eV, and without phonons nothing is absorbed between the two.", "The transition across r²SCAN+rVV10's least direct gap, at the zone-boundary point k = (0, 1, 0), is forbidden or nearly so: its Kane energy 2|p|²/m is under 0.01 eV. The first transition at that point whose mean Kane energy is 1 eV or more lies 1.61 eV higher.", "Direct absorption that is under 1 per μm, but can still matter in a thick piece, begins at the least direct gap of 0.64 eV.", "Some polarisation reaches 1 per μm at 1.03 eV, and at 1.37 eV all of them do, a spread of 0.34 eV. By axis, it is first reached at 1.03 eV along a, 1.37 eV along b and 1.16 eV along c.", "Up to 8 eV, the mean ε₂, smoothed by 0.1 eV, has peaks of 12 at 2.1 eV, 11 at 2.9 eV and 14 at 3.9 eV.", "Light of 589 nm lies above the direct gap, so the index there is the real part of a complex one, which we haven't tested and which can change fast with the wavelength. The mean index doesn't rise from 656 nm to 486, where it is 3.98 and 3.07, so it has no Abbe number.", "Sunlight (AM1.5G) offers 62.0 mA/cm² above the band gap of 0.61 eV, of which a film 500 nm thick on a mirror, with no reflection at its front, absorbs 43.7. With only the radiative loss of a perfect absorber with that gap, a film's efficiency would be 13.2%.", "Spin–orbit coupling, which is left out, leaves little or no band gap, and may move the onsets too. A solar cell's efficiency could be far from this one.", "The remaining notes are on the crystal's structure and ground state.", "Spin–orbit coupling takes the ground state's density of states at the Fermi level from 0.00 to 0.07 per eV per atom."]}, "run_times": {"this_property": ["HSE06 single point with band energies (12 atoms, 48 k-points, bands at 4 k-points): 16 s on 16 vCPUs (AMD EPYC).", "r²SCAN+rVV10 single point with independent-particle optics (12 atoms, 96 k-points, 48-point k-mesh for the optics, 130 bands, k·p interpolation between the k-points): 3.3 min on 4 vCPUs (Intel Xeon).", "r²SCAN+rVV10 single point with independent-particle optics (12 atoms, 96 k-points, 1 k-point for the optics, 17 empty bands): 28 s on 4 vCPUs (AMD EPYC).", "Together these used 19 vCPU-minutes."]}}